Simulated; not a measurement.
{"fragment": "SiHN(C(CH3)(NCH3))(CH3)", "formula": "SiC4H10N2", "face": "Ru(10-15)", "about": "Part of a network of reactions for the thermal atomic layer deposition of Ru on itself. The slab was cut from the crystal at rev-vdW-DF2's lattice (a = 2.711, c = 4.276 Å), and is 7.2 Å thick, with its lowest 50% of atoms held. It has narrow (0001) terraces, between steps of both close-packed sorts. In rev-vdW-DF2's tests of this slab with Cl, CO and an adatom, a finer k-mesh than the energies' moved an energy of adsorption by up to 0.01 eV (0.6%), a wider cell (where the site was the same) by 0.01 eV (0.6%), and more held layers by 0.13 eV (7.0%), where the percentages are of those energies' mean size.", "method": "Plane-wave PAW DFT. rev-vdW-DF2 made the structures and vibrations, from starts that learned potentials proposed, and r²SCAN+rVV10, optB88-vdW and RPBE are single points on those structures. optB88-vdW is close kin to rev-vdW-DF2, so their agreement shows little, and RPBE has no dispersion, so it binds large fragments too weakly. A star marks what is adsorbed. Each fragment is alone in its cell on a clean face, where a film that grows is crowded and rough. Energies are electronic, with no zero-point energy unless they say so. The slab is Ru80, with its lowest 40 atoms held, in a cell of 1.35 nm² by 25 Å, with a dipole correction. Its k-mesh is 2×2 shifted for structures and 3×3 for energies, which are extrapolated from a Gaussian smearing of 0.2 eV. Each energy had a search for lower electronic states. rev-vdW-DF2's also tested for a magnet, and the other methods have spin only where it found one. Free molecules and solids were relaxed in rev-vdW-DF2 too, in cells and meshes of their own, and each method has one cutoff for them and the slab. Atoms count as bonded within 1.22 times the sum of their covalent radii plus 0.1 Å, and hollows of different stacking aren't told apart. Wavenumbers are with the slab held still, so by the reduced mass the stretch of a bond to one of its atoms is too low, by up to about half where that atom is much the lighter.", "search": "The learned potential PET-MAD relaxed 112 starts, which were made by docking it at random sites. It then tried 96 changes to the lowest. Another learned potential relaxed 144 more starts. DFT relaxed 3 of the proposed structures.", "known_errors": ["Against 9 binding energies of H, O and small molecules on Ru, Rh and Ir, derived from measurements, the mean absolute error was 0.33 eV (29% of the mean size) in rev-vdW-DF2, 0.49 (43%) in r²SCAN+rVV10, 0.33 (29%) in optB88-vdW and 0.29 (25%) in RPBE. In rev-vdW-DF2, all of them were too strong. RPBE's error is mostly that of NH₃ and two alkanes, which it binds too weakly or not at all. In rev-vdW-DF2, 7 differences between them of over 0.2 eV (0.61 on average) were 25% off, and 100% had the right sign. So rev-vdW-DF2 missed our pass mark (0.2 eV and 25%, with differences under 50% off and 85% right in sign). Trends between faces are barely tested. No measured case had a halogen, a precursor or a large ligand, or was on Mo or a compound.", "A random 75 early fragments were searched again, about three times as hard and from another seed. In rev-vdW-DF2 that found a state over 0.1 eV lower (3% of a mean formation energy) in 6 of them, by at most 0.8 eV. The larger ones among them had had about 50 to 65 starts on PET-MAD, where later ones have 112."], "first_starts_that_became_something_else_on_PET-MAD": {"SiN(C(CH3)(NCH3))(CH3)* + H*": 28, "Me-amd* + H* + Si*": 2, "cyclo[C(CH3)N(CH3)SiN(CH3)]* + H*": 2, "Me-amd* + SiH*": 2, "others": 2}, "formation_energy_eV": {"reaction": "4 CH4(g) + 2 NH3(g) + SiH4(g) → SiHN(C(CH3)(NCH3))(CH3)* + 8 H2(g)", "rev-vdW-DF2": -0.04, "r²SCAN+rVV10": 0.2, "optB88-vdW": 0.15, "RPBE": 2.92, "range": "2.96 eV, 358% of their mean size (0.24 eV without RPBE)", "signs": "differ"}, "in_rev-vdW-DF2": {"bonded": "N to 2 Ru; C to 1 Ru; N to 1 Ru; Si to 5 Ru; H to 1 Ru", "bonds_to_the_slab_Å": {"N5–Ru(s)": [2.08, 2.15], "C6–Ru(s)": [2.13], "N11–Ru(s)": [2.21], "Si16–Ru(s)": [2.39, 2.49, 2.54, 2.67, 2.77], "H17–Ru(s)": [1.72]}, "own_bonds_Å": {"C1–N5": 1.47, "N5–C6": 1.41, "C6–C7": 1.51, "C6–N11": 1.48, "N11–C12": 1.48, "N11–Si16": 1.88, "Si16–H17": 1.76}, "bader_charge_e": -0.22, "bader_charges_e": {"C1": 0.32, "N5": -1.02, "C6": 0.53, "C7": 0.03, "N11": -1.27, "C12": 0.28, "Si16": 1.12}, "work_function_eV": {"clean": 4.87, "with_it": 4.13}, "d_band_centre_of_the_bonded_atoms_when_clean_eV": -1.44, "largest_move_of_a_slab_atom_Å": 0.09, "wavenumbers_cm-1": "100 113 135 143 158 190 212 222 233 246 286 290 325 343 380 410 512 567 582 643 741 766 879 994 1015 1031 1070 1084 1099 1133 1151 1236 1351 1375 1390 1410 1414 1423 1426 1431 1444 1558 2893 2913 2917 2962 2980 2985 2998 3021 3032", "structure_Å": "C1 0.00 0.00 2.57; H2 0.47 -0.42 3.48; H3 -0.73 -0.72 2.18; H4 -0.54 0.92 2.84; N5 1.03 0.23 1.54; C6 1.97 1.27 1.69; C7 1.88 2.16 2.91; H8 0.87 2.58 3.03; H9 2.14 1.61 3.83; H10 2.58 3.00 2.81; N11 3.35 0.90 1.30; C12 3.95 -0.14 2.17; H13 4.01 0.22 3.21; H14 4.96 -0.37 1.80; H15 3.35 -1.06 2.12; Si16 4.46 2.25 0.61; H17 3.22 3.49 0.78; Ru(s) 0.83 1.65 -0.06; Ru(s) 1.08 -1.04 -0.11; Ru(s) 3.07 0.50 -0.86; Ru(s) 5.15 2.11 -1.67; Ru(s) 2.75 3.30 -0.86; Ru(s) 6.82 0.92 0.03; Ru(s) 6.52 3.63 0.07"}, "doubts": ["Some of these results are doubtful; see the notes after them."], "notes_on_the_results": {"doubts": ["In DFT 2 of its 3 starts didn't stay whole, and the lowest of those became SiN(C(CH3)(NCH3))(CH3)* + H*, so this minimum may be a high and short-lived one, whose energy is no guide to how strongly the face binds it."]}, "run_times": ["a search for a fragment's poses with the learned potential PET-MAD (97 atoms): 878 s on 16 vCPUs (AMD EPYC).", "relaxations with a learned potential, and not DFT (97 atoms): 31 s on one shared H100.", "rev-vdW-DF2 relaxation of a slab, 4 runs (80 to 97 atoms): 45 to 871 s each on 16 vCPUs (AMD EPYC, Intel Xeon).", "rev-vdW-DF2 single point on a slab, with a search for lower electronic states, 3 runs (80 to 97 atoms): 31 to 842 s each on 16 vCPUs (AMD EPYC, Intel Xeon).", "r²SCAN+rVV10 single point on a slab, with a search for lower electronic states, 2 runs (80 to 97 atoms): 170 to 276 s each on 16 vCPUs (AMD EPYC).", "optB88-vdW single point on a slab, with a search for lower electronic states, 2 runs (80 to 97 atoms): 45 to 84 s each on 16 vCPUs (AMD EPYC).", "RPBE single point on a slab, with a search for lower electronic states, 2 runs (80 to 97 atoms): 39 to 67 s each on 16 vCPUs (AMD EPYC, Intel Xeon).", "rev-vdW-DF2 force constants of an adsorbate by finite differences in the DFT code, 3 runs (97 atoms): 934 to 2,529 s each on 16 vCPUs (AMD EPYC, Intel Xeon)."]}